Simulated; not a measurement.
{"formula": "Pd4InSb", "space_group": "Pnma", "property": "plasma frequency and Fermi velocity", "method": {"name": "r²SCAN", "program": "The DFT code and BoltzTraP2 26.3.1", "known_error": "In our tests on 28 metals, its plasma frequencies missed the measured ones by 13% in the median and were mostly too high, most of all in the magnets Fe and FeSn, at 1.7 and 2.6 times the measured."}, "notes": ["BoltzTraP2 interpolated the bands from 1650 irreducible k-points. The sums over the Fermi surface are at 300 K, without spin–orbit coupling. The plasma frequency is Drude's, unscreened. All electrons are taken to have one mean free path λ, which isn't calculated. Correlations that make electrons heavier are left out."], "structure": {"cell": {"a": 7.307, "b": 3.31, "c": 17.064}, "sites": [["Pd", "4c", 0.0401, 0.25, 0.0668], ["Pd", "4c", 0.0508, 0.25, 0.7964], ["Pd", "4c", 0.1196, 0.25, 0.5595], ["Pd", "4c", 0.1177, 0.25, 0.3337], ["In", "4c", 0.2605, 0.25, 0.1902], ["Sb", "4c", 0.251, 0.25, 0.9402]], "relaxed_in": "r²SCAN", "starting_structure": "a calculated one from the Alexandria database"}, "values": {"plasma_frequency_eV": 3.86, "rms_fermi_velocity_1e5_m_per_s": 6.21, "resistivity_times_mean_free_path_1e-16_ohm_m2": 21.8, "lowest_plasma_frequency_eV": 3.41, "highest_plasma_frequency_eV": 4.22, "resistivity_times_mean_free_path_along_best_axis_1e-16_ohm_m2": 17.7, "resistivity_times_mean_free_path_along_worst_axis_1e-16_ohm_m2": 28.3}, "ground_state": {"method": "r²SCAN", "program": "dft", "energy_above_hull_meV_per_atom": 31, "magnetic_order": "none"}, "notes_on_the_results": {"notes": ["The plasma frequency is 4.22 eV along b, 3.91 along c and 3.41 along a, with a root mean square of 3.86. On their own k-mesh, these sums have 0.25 states per eV and atom at the Fermi level.", "The resistivity times λ is 17.7 × 10⁻¹⁶ Ω m² along b, 21.9 along c and 28.3 along a, with a harmonic mean of 21.8."]}, "run_times": {"this_property": ["r²SCAN single point with band energies, 13 runs (24 atoms, 120 k-points): from 34 s (bands at 45 k-points) to 3.5 min (bands at 413 k-points) on 16 vCPUs (Intel Xeon), summing to 28 min.", "BoltzTraP2, band interpolation and Boltzmann transport, 5 runs (24 atoms): from 4 s (9 bands, 45 irreducible k-points) to 20 s (10 bands, 1,650 irreducible k-points) on 4 vCPUs (AMD EPYC), summing to 47 s.", "Together these used 7.6 vCPU-hours."]}}